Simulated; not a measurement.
{"formula": "TiIr2Pd", "space_group": "P4/mmm", "property": "relaxed structure and formation energy", "method": {"name": "r²SCAN", "program": "dft", "known_error": "On alloys and other crystals with few anions or none in our tests, it missed measured formation enthalpies by 0.05 eV per atom and volumes by 1.5% on average. Its competing phases and elements may have used any of our builds. Put on one zero, their energies agreed within 0.13 meV per atom in nine of ten, but about one magnetic run in fifty ended in another state."}, "notes": ["A learned potential took the relaxation's first steps, and DFT finished it. No distortion of lower symmetry was looked for, except any that an order of spins or orbitals brings, so the crystal may be unstable against one.", "The values with spin–orbit coupling rest on a further run, with no atom moved. All the others leave it out.", "The hull is built from a list of measured and predicted phases of these elements, in the same method. Most of those were relaxed by a learned potential and then loosely by DFT, which in a few left the potential's cell as it was.", "In our tests the cohesive energies of 22 transition metals missed by 0.4 eV per atom on average, and a compound carries its elements' errors in proportion.", "The states at the Fermi level are averaged over about 0.1 eV.", "The formation energy is relative to ω-Ti (lower in r²SCAN than its usual form), fcc Ir and fcc Pd (ferromagnetic in r²SCAN, unlike the real metal; the moments lower that metal by about 10 meV per Pd atom).", "Our list of phases has no other structure of this formula, so none was compared."], "values": {"formation_energy_eV_per_atom": -0.66, "energy_above_hull_meV_per_atom": 81, "cohesive_energy_eV_per_atom": 6.42, "band_gap_eV": 0.0, "states_at_fermi_level_per_eV_per_atom": 0.49, "unenhanced_sommerfeld_coefficient_mJ_per_K2_per_mol_of_atoms": 1.15, "density_g_per_cm3": 15.57, "volume_Å3_per_atom": 14.36, "magnetic_order": "none", "formation_energy_with_spin_orbit_eV_per_atom": -0.66, "band_gap_with_spin_orbit_eV": 0.0, "states_at_fermi_level_with_spin_orbit_per_eV_per_atom": 0.49, "dimensions_of_bonding": 3, "is_polar": false, "nearest_neighbours_Å": {"Ir–Pd": 2.72, "Ti–Ir": 2.72}, "neighbours": {"Ti": "8 Ir at 2.72 Å and 4 Pd at 2.75 Å [cuboctahedron]", "Ir": "4 Ti at 2.72 Å, 4 Pd at 2.72 Å and 4 Ir at 2.75 Å [cuboctahedron]", "Pd": "8 Ir at 2.72 Å and 4 Ti at 2.75 Å [cuboctahedron]"}, "shortest_distances_of_other_pairs_Å": {"Ti–Ti": 3.79, "Pd–Pd": 3.79}, "lowest_mixture_of_other_formulas": [{"formula": "TiIr3", "space_group": "Pm-3m", "share_of_atoms": 0.667, "formation_energy_eV_per_atom": -0.782, "structure_is_from": "the Materials Project"}, {"formula": "TiPd3", "space_group": "P6_3/mmc", "share_of_atoms": 0.333, "formation_energy_eV_per_atom": -0.658, "structure_is_from": "the Materials Project"}], "energy_above_that_mixture_meV_per_atom": 81}, "structure": {"cell": {"a": 3.892, "c": 3.792}, "sites": [["Ti", "1a", 0, 0, 0], ["Ir", "2e", 0, 0.5, 0.5], ["Pd", "1c", 0.5, 0.5, 0]], "relaxed_in": "r²SCAN", "before_relaxation": {"source": "a calculated one from the Alexandria database", "space_group": "P4/mmm", "cell": {"a": 3.913, "c": 3.834}, "sites": [["Ti", "1a", 0, 0, 0], ["Ir", "2e", 0, 0.5, 0.5], ["Pd", "1c", 0.5, 0.5, 0]]}}, "notes_on_the_results": {"notes": ["No lower state came from starting with parallel spins."]}, "run_times": {"relaxation_and_ground_state": ["The learned potential PET-MAD, first guess at the structure, which DFT may not use (4 atoms): 17 s on 4 vCPUs (AMD EPYC).", "r²SCAN single point, 4 runs (4 atoms): from 4 s (588 k-points, light settings) to 7 s (588 k-points, spin-polarised, light settings) on 4 vCPUs (Intel Xeon), summing to 24 s.", "r²SCAN relaxation (4 atoms, 640 k-points, 5 steps): 13 s on 4 vCPUs (Intel Xeon).", "r²SCAN relaxation (4 atoms, 3,456 k-points, 4 steps): 9 s on 16 vCPUs (Intel Xeon).", "r²SCAN single point with band energies (4 atoms, 686 k-points, bands at 333 k-points): 14 s on 4 vCPUs (Intel Xeon).", "r²SCAN single point with density of states (4 atoms, 2,662 k-points): 19 s on 4 vCPUs (Intel Xeon).", "r²SCAN+SOC single point with density of states (4 atoms, 2,662 k-points): 17 s on 16 vCPUs (Intel Xeon).", "Together these used 13 vCPU-minutes."]}}